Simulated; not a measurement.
{"fragment": "Ir(EtCp)(CO)2", "formula": "IrC9H9O2", "abbreviations": {"EtCp": "ethylcyclopentadienyl, C7H9"}, "face": "Ir(111)", "about": "Part of a network of reactions for the thermal atomic layer deposition of Ir on itself. The slab was cut from the crystal at rev-vdW-DF2's lattice (a = 3.859 Å), and is 11.1 Å thick, with its lowest 67% of atoms held. In rev-vdW-DF2's tests of this slab with Cl, CO and an adatom, a finer k-mesh than the energies' moved an energy of adsorption by up to 0.02 eV (1.0%), a wider cell (where the site was the same) by 0.05 eV (2.3%), and more held layers by 0.06 eV (2.9%), where the percentages are of those energies' mean size.", "method": "Plane-wave PAW DFT. rev-vdW-DF2 made the structures and vibrations, from starts that learned potentials proposed, and r²SCAN+rVV10, optB88-vdW and RPBE are single points on those structures. optB88-vdW is close kin to rev-vdW-DF2, so their agreement shows little, and RPBE has no dispersion, so it binds large fragments too weakly. A star marks what is adsorbed. Each fragment is alone in its cell on a clean face, where a film that grows is crowded and rough. Energies are electronic, with no zero-point energy unless they say so. The slab is Ir150, with its lowest 100 atoms held, in a cell of 1.61 nm² by 30 Å, with a dipole correction. Its k-mesh is 2×2 shifted for structures and 3×3 shifted for energies, which are extrapolated from a Gaussian smearing of 0.2 eV. Each energy had a search for lower electronic states. rev-vdW-DF2's also tested for a magnet, and the other methods have spin only where it found one. Free molecules and solids were relaxed in rev-vdW-DF2 too, in cells and meshes of their own, and each method has one cutoff for them and the slab. Atoms count as bonded within 1.22 times the sum of their covalent radii plus 0.1 Å, and hollows of different stacking aren't told apart. Wavenumbers are with the slab held still, so by the reduced mass the stretch of a bond to one of its atoms is too low, by up to about half where that atom is much the lighter.", "search": "The learned potential PET-MAD relaxed 112 starts, which were made by bringing the free molecule down onto the face, and as that could put its centre on the slab, 72 more that were docked. It then tried 96 changes to the lowest. Another learned potential relaxed 144 more starts. DFT relaxed 4 of the proposed structures.", "known_errors": ["Against 9 binding energies of H, O and small molecules on Ru, Rh and Ir, derived from measurements, the mean absolute error was 0.33 eV (29% of the mean size) in rev-vdW-DF2, 0.49 (43%) in r²SCAN+rVV10, 0.33 (29%) in optB88-vdW and 0.29 (25%) in RPBE. In rev-vdW-DF2, all of them were too strong. RPBE's error is mostly that of NH₃ and two alkanes, which it binds too weakly or not at all. In rev-vdW-DF2, 7 differences between them of over 0.2 eV (0.61 on average) were 25% off, and 100% had the right sign. So rev-vdW-DF2 missed our pass mark (0.2 eV and 25%, with differences under 50% off and 85% right in sign). Trends between faces are barely tested. No measured case had a halogen, a precursor or a large ligand, or was on Mo or a compound.", "In all 26 whole reactions that were checked against tabulated enthalpies (of metal halides, carbonyls and RuO₄), all four methods put the way from the gaseous precursor to the film too far uphill, by a mean 1.6 to 1.9 eV a molecule (47% to 57% of the mean size). Their spread doesn't show this error, and how it's shared among the steps is unknown.", "A random 75 early fragments were searched again, about three times as hard and from another seed. In rev-vdW-DF2 that found a state over 0.1 eV lower (3% of a mean formation energy) in 6 of them, by at most 0.8 eV. The larger ones among them had had about 50 to 65 starts on PET-MAD, where later ones have 112."], "first_starts_that_became_something_else_on_PET-MAD": {"Ir(EtCp)(CO)* + CO*": 3}, "adsorption_energy_eV": {"reaction": "Ir(EtCp)(CO)2(g) → Ir(EtCp)(CO)2*", "rev-vdW-DF2": -3.63, "r²SCAN+rVV10": -4.21, "optB88-vdW": -3.58, "RPBE": -1.08, "range": "3.13 eV, 100% of their mean size (0.63 eV without RPBE)", "signs": "agree"}, "formation_energy_eV": {"reaction": "Ir(solid) + 9 CH4(g) + 2 H2O(g) → Ir(EtCp)(CO)2* + 15.5 H2(g)", "rev-vdW-DF2": 7.78, "r²SCAN+rVV10": 8.65, "optB88-vdW": 7.62, "RPBE": 11.09, "range": "3.47 eV, 39% of their mean size (1.03 eV without RPBE)", "signs": "agree"}, "desorption": {"about": "Whole, by detailed balance with an ideal gas, assuming that every collision sticks with no barrier, on 15 sites a nm². It may react sooner. The adsorbate's atoms vibrate harmonically on a rigid slab, with imaginary modes and those under 50 cm⁻¹ raised to that, which understates the entropy of what is loosely bound.", "°C": [200, 300, 400], "rev-vdW-DF2_zero_point_change_on_adsorbing_eV": -0.07, "free_energy_of_adsorption_at_10_Pa_eV": {"rev-vdW-DF2": [-2.16, -1.84, -1.53], "r²SCAN+rVV10": [-2.74, -2.42, -2.11], "optB88-vdW": [-2.1, -1.78, -1.47], "RPBE": [0.39, 0.71, 1.02]}, "log10_rate_constant_per_s": {"rev-vdW-DF2": [-19.4, -12.6, -7.9], "r²SCAN+rVV10": [-25.5, -17.7, -12.2], "optB88-vdW": [-18.7, -12.1, -7.5], "RPBE": [7.8, 9.8, 11.2], "range": [33.3, 27.5, 23.4], "range_without_RPBE": [6.8, 5.6, 4.7]}}, "in_rev-vdW-DF2": {"bonded": "Ir to 3 Ir; C to 1 Ir (×5)", "bonds_to_the_slab_Å": {"Ir1–Ir(s)": [2.57, 2.59, 2.86], "C9–Ir(s)": [2.29], "C10–Ir(s)": [2.18], "C12–Ir(s)": [2.15], "C14–Ir(s)": [2.15], "C20–Ir(s)": [1.97]}, "own_bonds_Å": {"C2–C6": 1.52, "C6–C9": 1.51, "C9–C10": 1.44, "C10–C12": 1.48, "C12–C14": 1.51, "Ir1–C16": 2.15, "C9–C16": 1.52, "C14–C16": 1.52, "Ir1–C18": 1.87, "C18–O19": 1.16, "Ir1–C20": 2.12, "C20–O21": 1.18}, "bader_charge_e": -0.17, "bader_charges_e": {"Ir1": 0.4, "C2": 0.01, "C6": 0.06, "C9": -0.06, "C10": -0.09, "C12": -0.09, "C14": -0.09, "C16": -0.1, "C18": 0.94, "O19": -1.1, "C20": 0.82, "O21": -1.08}, "work_function_eV": {"clean": 5.75, "with_it": 5.2}, "d_band_centre_of_the_bonded_atoms_when_clean_eV": -2.13, "largest_move_of_a_slab_atom_Å": 0.26, "wavenumbers_cm-1": "46 54 60 69 78 95 119 130 145 171 205 219 236 276 327 368 406 431 434 440 453 458 491 516 573 604 638 728 745 820 857 895 909 926 949 964 993 1023 1032 1039 1116 1162 1194 1212 1243 1257 1310 1345 1358 1401 1422 1426 1804 1982 2875 2880 2900 2943 2961 2970 3003 3022 3028", "poses_and_their_eV_above_it_on_the_structures_mesh": [["Ir to 3 Ir; C to 1 Ir (×5)", 0.0], ["Ir to 3 Ir; C to 1 Ir (×5)", 0.09], ["Ir to 3 Ir; C to 1 Ir (×4)", 0.13]], "structure_Å": "Ir1 0.00 0.00 2.13; C2 -1.46 -2.90 3.45; H3 -0.75 -2.15 3.84; H4 -1.06 -3.28 2.50; H5 -1.48 -3.74 4.16; C6 -2.86 -2.32 3.28; H7 -3.26 -2.06 4.28; H8 -3.55 -3.08 2.87; C9 -2.98 -1.05 2.47; C10 -4.29 -0.49 2.20; H11 -5.20 -1.00 2.52; C12 -4.23 0.99 2.09; H13 -4.92 1.57 2.72; C14 -2.75 1.32 2.16; H15 -2.50 2.29 2.60; C16 -2.05 0.12 2.77; H17 -1.97 0.21 3.87; C18 0.56 1.14 3.50; O19 0.90 1.92 4.28; C20 1.70 -1.25 2.22; O21 2.15 -1.80 3.17; Ir(s) -0.88 -1.15 -0.02; Ir(s) 1.87 -1.08 0.26; Ir(s) 0.53 1.35 0.00; Ir(s) -3.56 -1.15 0.25; Ir(s) -4.93 1.30 0.08; Ir(s) -2.21 1.32 0.08"}, "notes_on_the_results": {"doubts": ["It has a ring that lies on the slab, and holds its Ir by only one carbon, so it's well on the way to splitting."]}, "run_times": ["a search for a fragment's poses with the learned potential PET-MAD (171 atoms): 3,372 s on 16 vCPUs (AMD EPYC).", "relaxations with a learned potential, and not DFT (171 atoms): 58 s on one shared H100.", "rev-vdW-DF2 relaxation of a slab, 5 runs (150 to 171 atoms): 177 to 1,557 s each on 16 vCPUs (AMD EPYC).", "a run of the DFT code that needed more memory, 2 runs (150 to 171 atoms): 260 to 410 s each on 16 vCPUs (AMD EPYC).", "rev-vdW-DF2 single point on a slab, with a search for lower electronic states, 2 runs (150 to 171 atoms): 962 to 978 s each on 32 vCPUs (AMD EPYC).", "r²SCAN+rVV10 single point on a slab, with a search for lower electronic states, 2 runs (150 to 171 atoms): 475 to 1,094 s each on 16 vCPUs (AMD EPYC).", "optB88-vdW single point on a slab, with a search for lower electronic states, 2 runs (150 to 171 atoms): 189 to 430 s each on 16 vCPUs (AMD EPYC).", "RPBE single point on a slab, with a search for lower electronic states, 2 runs (150 to 171 atoms): 123 to 301 s each on 16 vCPUs (AMD EPYC).", "rev-vdW-DF2 single point on a slab, with a search for lower electronic states (150 atoms): 111 s on 16 vCPUs (AMD EPYC).", "rev-vdW-DF2 force constants of an adsorbate by finite differences in the DFT code, 4 runs (171 atoms): 2,132 to 3,210 s each on 16 vCPUs (AMD EPYC, Intel Xeon)."]}